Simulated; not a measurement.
{"film": "amorphous SiO₂", "gas": "NO", "method": "Plane-wave PAW DFT in VASP 6.6.1, at Γ, in fixed periodic cells with one neutral molecule or atom of the gas. The learned potential PET-MAD-S 1.6, with D3, proposed the sites and paths, and chose the optimiser's steps. It knows no spin, so it was shown N₂ in place of NO. The search can therefore miss places where NO takes an electron from the film or reacts with it. Any structure here was then relaxed on r²SCAN+rVV10's own forces, with a cutoff of 400 eV and VASP's standard PAW datasets for most non-metals. Those settings also gave the vibrations, and leave multiple bonds such as N₂'s about 1% too long. Energies are single points at those structures, with more accurate datasets and a cutoff of 600 eV, in r²SCAN+rVV10, rev-vdW-DF2, PBE0-D3(BJ) and r²SCAN. The last lacks long-range dispersion, and any of them may prefer another site or path than the first's. NO is held in its doublet, and DFT tried it both ways round at each proposed place. Energies have no zero-point or thermal term, unless they say so.", "cells": "The film is modelled by 6 periodic cells, with no surface, which were chosen from 12 for a low energy, a wide gap and few dangling bonds. First the learned potential PET-MAD-S 1.6 quenched them from the melt at a median of about 80 K/ps, with springs to keep hot anions from pairing. r²SCAN, in an earlier build of our DFT code, then aged each by keeping whichever of over 100 local disturbances lowered it, and r²SCAN+rVV10 relaxed it to zero stress. This case tried 5 of them, with their atoms relaxed again in VASP.", "check_against_measurements": "This case has no verdict of its own. r²SCAN+rVV10's medians, with zero-point energy, were compared with measurements by marks that were set beforehand. Plain, melt-quenched amorphous SiO₂ passes, against silica glass. For He, Ne, H₂, O₂, Ar and N₂ the barriers to diffusion are off by 0.11 eV (14%) on average, and the permeabilities, at 200 to 1,000 °C, by a factor of 5. With Kr too, the permeabilities' activation energies are off by 0.16 eV (19%). Ar's barriers are too high, and O₂'s and N₂'s too low. SiO₂ of ordinary density that was built by bond switching is too open: its permeabilities are about 30 times too high, and their activation energies just miss their mark of 25%. A looser set of four barriers to diffusion, whose real films may differ from these cells, is off by 44%, and misses its mark of 35%. He's in amorphous ZrSiO₄ is within 1%, and water's is too low by under 10% in SiO₂ and by about a quarter in porous SiCOH, but H₂'s in hydrogenated carbon is six times too high. Against membranes that probably have pores or defects, with no mark, the activation energies of He and H₂ in SiC:H are six to eight times too high, and in the most methylated SiCOH, He's is about 20% too high and CO₂'s a third of the measured one. So a deposited film may pass a gas far more easily than these cells do.", "known_errors": "These are of the barrier to permeation in r²SCAN+rVV10, with percentages of the values' mean size. A case's cells scatter by 0.42 eV (37%) on average, as a standard deviation, so a median of five is itself rough. In cells of 22 films, nearly all of light elements, eight k-points or single points in a second code (our DFT code) each moved it by under 0.01 eV (under 1%) on average. Relaxing at the final settings moved it by 0.02 eV (1%), mostly through one cell that fell by a fifth. In the learned potential, eight copies of the cell with one molecule lowered it by 0.04 eV (3%) on average, and by up to 0.12 eV, in the 20 that converged. A harder search from another seed gave the same value, to 0.03 eV, in 24 of 28 cells, a lower one in two, a higher one in one, and no path in one. ", "film_alone": {"atoms_in_a_cell": {"O": 72, "Si": 36}, "density_g_per_cm3": 2.27, "median_gap_at_Γ_eV": {"r²SCAN+rVV10": 6.23, "rev-vdW-DF2": 5.43, "PBE0-D3(BJ)": 8.24, "r²SCAN": 6.36}}, "definitions": "A cell's path is the lowest that was found on which the gas can go on without end, in any one direction, through the periodic film. A window is a narrow place between two voids, and a top is a maximum of the energy along a path. The barrier to permeation is the highest top's energy minus the free gas's, and is negative where the whole path lies below that. The barrier to diffusion is that top's energy minus the cell's lowest site's, for a gas that has come to equilibrium among the sites. The gas has to stay whole, with no new covalent bond, though it may bind to a metal's ion, and H₂O, NH₃, HF and H₂ to any cation. Nothing here includes pinholes, cracks, grain boundaries, pores wider than a cell or transport after a reaction, any of which can carry far more in a real film. The potential searched the windows, dropping any hop in which the gas reacts, and it alone shows that a path joins up. DFT converged those of its tops that could be the highest, and their rivals, and then relaxed to both sides of the highest. A ring is a loop of the film's bonds at that top. The gas is followed in straight lines from the top to the minima on both sides, and may cross the smallest ring well before or after the top, which counts only if that ring is still whole. A larger ring is also named if one was found around the gas at the top. A top's lowest vibration is taken for the one along the path, and is left out. The gas's vibrations are harmonic, with the film held. One whose force constant is negative or under 0.05 eV/Å² is listed as soft, and is raised to that wherever it's used. The film's strain energy is that of its atoms as they stand, with the gas taken away, minus the relaxed film's. Two of the film's atoms count as bonded up to 0.33 Å beyond their covalent radii's sum, but not a metal to a metal, Si or Ge, nor two cations that only share an edge. A bond is listed as broken or made only if their distance also changes by more than 0.5 Å.", "cells_with_a_value": 5, "median_barrier_to_permeation_eV": {"r²SCAN+rVV10": 0.5, "rev-vdW-DF2": 0.67, "PBE0-D3(BJ)": 0.68, "r²SCAN": 0.78}, "methods_with_dispersion_agree_on_that": {"on_the_sign": true, "spread_eV": 0.18, "as_a_percent_of_r²SCAN+rVV10's": 36}, "median_barrier_to_diffusion_eV": {"r²SCAN+rVV10": 0.86, "rev-vdW-DF2": 0.94, "PBE0-D3(BJ)": 0.94, "r²SCAN": 0.9}, "r²SCAN+rVV10's_medians_with_the_gas's_zero-point_energy_eV": {"permeation": 0.55, "diffusion": 0.87}, "rough_permeability": {"about": "By transition-state theory at each cell's highest top alone: (kT/h) × (q_top/q_gas) × exp(−E/kT) × L²/(3V) ÷ RT. E is the barrier to permeation with no zero-point energy, L the path's repeat and V the cell's volume. q_top is the partition function of the gas's vibrations there, less the lowest, and q_gas the free ideal gas's in a unit volume, both from the bottoms of their wells. Every method takes r²SCAN+rVV10's vibrations. For a dilute gas, the flux through a film is this times the difference in pressure, divided by the thickness. It leaves out other paths and tops, tunnelling, the film's own motion and any change in the film on heating. It's therefore uncertain by a power of ten at best, and by many where the barrier is high, the film is cold or the cells differ.", "median_log10_of_mol_per_m_s_Pa": {"25 °C": {"r²SCAN+rVV10": -24.8, "rev-vdW-DF2": -27.5, "PBE0-D3(BJ)": -27.8, "r²SCAN": -29.5}, "200 °C": {"r²SCAN+rVV10": -21.3, "rev-vdW-DF2": -23.1, "PBE0-D3(BJ)": -23.2, "r²SCAN": -24.3}, "400 °C": {"r²SCAN+rVV10": -19.5, "rev-vdW-DF2": -20.7, "PBE0-D3(BJ)": -20.8, "r²SCAN": -21.6}, "900 °C": {"r²SCAN+rVV10": -17.5, "rev-vdW-DF2": -18.2, "PBE0-D3(BJ)": -18.3, "r²SCAN": -18.7}}, "r²SCAN+rVV10's_in_each_cell": {"25 °C": [-24.8, -27.1, -26.4, -13.6, -24.0], "200 °C": [-21.3, -22.8, -22.4, -13.9, -20.8], "400 °C": [-19.5, -20.5, -20.2, -14.0, -19.1], "900 °C": [-17.5, -18.1, -18.0, -14.0, -17.3]}}, "by_cell": {"cell 1": {"search": "The potential tried 73 windows and relaxed 39 hops among 26 sites, in 29,999 force calls. The path repeats after 11.4 Å. DFT was run at 1 of its 4 tops, and at 2 of rival paths.", "highest_top": {"energy_above_the_free_gas_eV": {"r²SCAN+rVV10": 0.5, "rev-vdW-DF2": 0.67, "PBE0-D3(BJ)": 0.68, "r²SCAN": 0.78}, "r²SCAN+rVV10": {"it_is": "a converged saddle", "zero-point_energy_above_the_free_gas's_eV": 0.04, "gas's_wavenumbers_per_cm": [130, 170, 210, 250, 1960], "gas's_bonds_Å": [1.167], "nearest_contacts_Å": "N···O 2.58, O···O 2.67, O···O 2.73, N···O 2.83, N···O 2.91, O···O 2.95", "gas's_Bader_charge": -0.02, "gas's_share_of_its_free_spin": 0.97, "from_its_centre_to_the_untouched_film's_nearest_atom_Å": 2.07, "film's_largest_move_Å": "O 0.56", "film's_strain_energy_eV": 0.32, "film's_bonds_changed": "none", "gas's_atoms_from_its_centre_Å": "N 0.57 -0.13 -0.21; O -0.50 0.11 0.19", "film's_atoms_within_4_Å_of_that_centre": "O 0.04 2.04 -1.50; O -1.03 -0.30 -2.46; O -0.03 -1.70 2.09; O -0.14 -2.87 -0.30; O 1.00 0.80 2.64; O 0.50 2.79 0.98; Si 1.17 -0.79 2.68; Si -0.86 1.30 -2.61; Si -0.84 -2.70 1.14; Si 0.15 2.14 2.40; O 2.47 -1.08 1.77; O -2.34 -2.10 0.96; Si -0.01 3.29 -0.47; O -1.43 1.69 2.55; O 2.16 -2.47 -1.34; Si 0.73 -3.18 -1.60; O -2.31 1.93 -2.50; O 0.06 -2.58 -2.95; Si -1.03 -1.53 -3.51"}}, "barrier_to_diffusion_eV": {"r²SCAN+rVV10": 0.86, "rev-vdW-DF2": 0.94, "PBE0-D3(BJ)": 0.94, "r²SCAN": 0.9}, "the_step_across_that_top_in_r²SCAN+rVV10": {"gas's_move_Å": 4.7, "film's_largest_move_Å": 0.3, "smallest_ring_found_that_the_gas_passes_through": "Si₇O₇", "top_above_the_minima_on_its_two_sides,_at_the_relaxations'_settings_eV": [0.43, 0.7]}}, "cell 2": {"search": "The potential tried 71 windows and relaxed 18 hops among 37 sites, in 16,846 force calls. The path repeats after 11.6 Å. DFT was run at 1 of its 4 tops, and at 0 of rival paths.", "highest_top": {"energy_above_the_free_gas_eV": {"r²SCAN+rVV10": 0.64, "rev-vdW-DF2": 0.82, "PBE0-D3(BJ)": 0.77, "r²SCAN": 0.9}, "r²SCAN+rVV10": {"it_is": "a converged saddle", "zero-point_energy_above_the_free_gas's_eV": 0.05, "gas's_wavenumbers_per_cm": [100, 140, 250, 290, 1980], "gas's_bonds_Å": [1.165], "nearest_contacts_Å": "O···O 2.51, N···O 2.56, O···O 2.60, O···O 2.77, N···O 2.83, O···Si 2.89", "gas's_Bader_charge": -0.02, "gas's_share_of_its_free_spin": 0.97, "from_its_centre_to_the_untouched_film's_nearest_atom_Å": 2.25, "film's_largest_move_Å": "O 0.31", "film's_strain_energy_eV": 0.31, "film's_bonds_changed": "none", "gas's_atoms_from_its_centre_Å": "N 0.07 -0.03 -0.62; O -0.06 0.03 0.54", "film's_atoms_within_4_Å_of_that_centre": "O 2.46 -0.43 0.22; O -2.38 0.79 -0.04; O 0.75 -2.43 0.31; Si -1.74 2.27 -0.18; O -0.73 2.67 1.01; O -0.92 2.45 -1.56; Si 2.29 -2.04 0.04; O 2.45 2.15 -0.65; Si 3.23 0.98 0.17; O -1.71 -2.85 -0.78; Si -0.41 -3.49 -0.05; Si -3.68 -0.04 -0.52; O -1.54 0.74 -3.42; Si -0.20 2.95 2.50; O 1.33 2.46 2.68; O -3.40 -1.12 -1.70; Si -0.95 2.22 -3.15"}}, "barrier_to_diffusion_eV": {"r²SCAN+rVV10": 0.98, "rev-vdW-DF2": 1.14, "PBE0-D3(BJ)": 1.05, "r²SCAN": 1.03}, "the_step_across_that_top_in_r²SCAN+rVV10": {"gas's_move_Å": 6.1, "film's_largest_move_Å": 0.3, "smallest_ring_found_that_the_gas_passes_through": "Si₉O₉", "top_above_the_minima_on_its_two_sides,_at_the_relaxations'_settings_eV": [0.99, 0.79]}}, "cell 3": {"search": "The potential tried 72 windows and relaxed 27 hops among 35 sites, in 21,521 force calls. The path repeats after 12.0 Å. DFT was run at 1 of its 6 tops, and at 0 of rival paths.", "highest_top": {"energy_above_the_free_gas_eV": {"r²SCAN+rVV10": 0.6, "rev-vdW-DF2": 0.77, "PBE0-D3(BJ)": 0.72, "r²SCAN": 0.84}, "r²SCAN+rVV10": {"it_is": "a converged saddle", "zero-point_energy_above_the_free_gas's_eV": 0.05, "gas's_wavenumbers_per_cm": [120, 180, 230, 270, 1960], "gas's_bonds_Å": [1.168], "nearest_contacts_Å": "N···O 2.47, N···O 2.53, N···O 2.61, O···O 2.80, N···O 2.81, O···O 2.83", "gas's_Bader_charge": -0.04, "gas's_share_of_its_free_spin": 0.97, "from_its_centre_to_the_untouched_film's_nearest_atom_Å": 2.04, "film's_largest_move_Å": "O 0.61", "film's_strain_energy_eV": 0.42, "film's_bonds_changed": "none", "gas's_atoms_from_its_centre_Å": "N 0.47 -0.28 -0.30; O -0.41 0.24 0.26", "film's_atoms_within_4_Å_of_that_centre": "O -1.07 -2.34 0.13; O 1.88 1.75 0.28; O 0.08 0.07 -2.71; O -0.15 -1.33 2.60; O -0.17 2.77 -0.94; Si -1.32 -2.02 1.71; O 2.76 -0.54 1.32; Si 1.44 2.61 -0.98; O -2.58 -1.04 1.71; Si 3.06 1.02 1.08; O -1.47 -1.93 -2.49; Si -2.03 -2.59 -1.16; O 1.97 1.84 -2.31; Si 1.55 0.55 -3.17; Si -1.13 -0.71 -3.46"}}, "barrier_to_diffusion_eV": {"r²SCAN+rVV10": 0.97, "rev-vdW-DF2": 1.1, "PBE0-D3(BJ)": 1.05, "r²SCAN": 1.0}, "the_step_across_that_top_in_r²SCAN+rVV10": {"gas's_move_Å": 6.2, "film's_largest_move_Å": 0.2, "smallest_ring_found_that_the_gas_passes_through": "Si₈O₈"}}, "cell 4": {"search": "The potential tried 70 windows and relaxed 13 hops among 36 sites, in 11,418 force calls. The path repeats after 12.0 Å. DFT was run at 2 of its 5 tops, and at 1 of rival paths.", "highest_top": {"energy_above_the_free_gas_eV": {"r²SCAN+rVV10": -0.1, "rev-vdW-DF2": -0.01, "PBE0-D3(BJ)": 0.0, "r²SCAN": 0.12}, "r²SCAN+rVV10": {"it_is": "a converged saddle", "zero-point_energy_above_the_free_gas's_eV": 0.03, "gas's_wavenumbers_per_cm": [50, 80, 160, 230, 1960], "gas's_bonds_Å": [1.167], "nearest_contacts_Å": "N···O 2.57, O···O 2.83, N···O 2.85, N···O 2.87, O···O 2.99, O···O 3.03", "gas's_Bader_charge": -0.04, "gas's_share_of_its_free_spin": 0.99, "from_its_centre_to_the_untouched_film's_nearest_atom_Å": 2.7, "film's_largest_move_Å": "O 0.12", "film's_strain_energy_eV": 0.03, "film's_bonds_changed": "none", "gas's_atoms_from_its_centre_Å": "N -0.28 -0.25 -0.49; O 0.25 0.22 0.43", "film's_atoms_within_4_Å_of_that_centre": "O 1.59 -0.26 -2.26; O -2.65 0.74 0.75; O 2.61 1.54 -0.38; O -1.67 -1.20 2.30; O -2.71 -1.69 0.01; Si -2.84 -0.76 1.30; Si 2.87 0.48 -1.59; O 1.94 -1.71 2.32; O 0.96 0.54 3.32; O -1.65 3.09 0.18; Si -3.02 2.24 0.30; O -2.67 -1.08 -2.64; Si 1.29 -1.02 3.62"}}, "barrier_to_diffusion_eV": {"r²SCAN+rVV10": 0.2, "rev-vdW-DF2": 0.25, "PBE0-D3(BJ)": 0.23, "r²SCAN": 0.21}, "the_step_across_that_top_in_r²SCAN+rVV10": {"gas's_move_Å": 3.2, "film's_largest_move_Å": 0.1, "smallest_ring_found_that_the_gas_passes_through": "Si₉O₉", "top_above_the_minima_on_its_two_sides,_at_the_relaxations'_settings_eV": [0.2, 0.02]}}, "cell 5": {"search": "The potential tried 71 windows and relaxed 15 hops among 29 sites, in 15,420 force calls. The path repeats after 11.9 Å. DFT was run at 4 of its 6 tops, and at 0 of rival paths.", "highest_top": {"energy_above_the_free_gas_eV": {"r²SCAN+rVV10": 0.46, "rev-vdW-DF2": 0.59, "PBE0-D3(BJ)": 0.61, "r²SCAN": 0.72}, "r²SCAN+rVV10": {"it_is": "a converged saddle", "zero-point_energy_above_the_free_gas's_eV": 0.05, "gas's_wavenumbers_per_cm": [120, 150, 220, 260, 1980], "gas's_bonds_Å": [1.164], "nearest_contacts_Å": "N···O 2.51, O···O 2.53, O···O 2.61, O···O 2.76, O···O 2.93, O···O 3.08", "gas's_Bader_charge": -0.02, "gas's_share_of_its_free_spin": 0.96, "from_its_centre_to_the_untouched_film's_nearest_atom_Å": 2.22, "film's_largest_move_Å": "O 0.27", "film's_strain_energy_eV": 0.24, "film's_bonds_changed": "none", "gas's_atoms_from_its_centre_Å": "N -0.40 0.13 0.46; O 0.35 -0.11 -0.40", "film's_atoms_within_4_Å_of_that_centre": "O -0.38 -2.42 0.34; O -1.19 1.76 -1.28; O 2.30 0.71 1.11; O 1.14 2.53 -0.53; O 1.80 -1.75 1.77; O -1.27 -1.69 -2.26; Si -1.13 -2.81 -1.07; Si 2.34 2.19 0.48; Si -0.06 2.87 -1.54; Si 0.91 -2.96 1.19; Si 2.47 -0.37 2.28; Si -2.76 1.60 -1.59; O -3.07 0.22 -2.33; O 1.94 -2.64 -2.10"}}, "barrier_to_diffusion_eV": {"r²SCAN+rVV10": 0.82, "rev-vdW-DF2": 0.89, "PBE0-D3(BJ)": 0.87, "r²SCAN": 0.85}, "the_step_across_that_top_in_r²SCAN+rVV10": {"gas's_move_Å": 4.9, "film's_largest_move_Å": 0.1, "smallest_ring_found_that_the_gas_passes_through": "Si₇O₇", "top_above_the_minima_on_its_two_sides,_at_the_relaxations'_settings_eV": [0.81, 0.56]}}}, "run_times": ["r²SCAN+rVV10 relaxation and vibrations of the free gas, in VASP (2 atoms): 623 s on 16 vCPUs (Intel Xeon).", "single points in r²SCAN+rVV10, then rev-vdW-DF2, then r²SCAN, then PBE0-D3(BJ), in VASP, 16 runs (2 to 110 atoms): 379 to 5,795 s each on 16 vCPUs (AMD EPYC, Intel Xeon).", "r²SCAN+rVV10 relaxation of the film alone, in VASP, 7 runs (108 atoms): 171 to 3,027 s each on 16 vCPUs (AMD EPYC, Intel Xeon).", "the search for sites and paths with the learned potential PET-MAD-S 1.6, 5 runs (110 atoms): 2,015 to 5,058 s each on 16 vCPUs (AMD EPYC).", "r²SCAN+rVV10 relaxation of the gas at a site, in VASP, 34 runs (110 atoms): 324 to 3,795 s each on 16 vCPUs (AMD EPYC, Intel Xeon).", "r²SCAN+rVV10 search for the saddle at a top, in VASP, 26 runs (110 atoms): 787 to 5,458 s each on 16 vCPUs (AMD EPYC, Intel Xeon).", "r²SCAN+rVV10 relaxations from both sides of the highest top, in VASP, 7 runs (110 atoms): 1,550 to 9,235 s each on 16 vCPUs (AMD EPYC).", "single points in r²SCAN+rVV10, in VASP, 10 runs (108 atoms): 198 to 509 s each on 16 vCPUs (AMD EPYC, Intel Xeon).", "r²SCAN+rVV10 vibrations of the gas in the held film, in VASP, 10 runs (110 atoms): 1,715 to 3,465 s each on 16 vCPUs (AMD EPYC, Intel Xeon)."]}